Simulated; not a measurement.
{"formula": "C8H12CuN4O6V2", "space_group": "P2_1/c", "property": "Bader charges", "method": {"name": "r²SCAN+rVV10, with Bader's analysis of the density", "program": "our DFT code", "known_error": "In our tests on over 100 crystals, our DFT code's and VASP's mean charges of an element differed by 0.01 e in the median, and by about 0.3 e at most, in perchlorates, where our DFT code's match a calculation with all the electrons."}, "notes": ["Sites are numbered by element in the order of the structure's list, and are given only where an element's atoms differ by 0.05 e or more.", "A Bader charge is not an oxidation state: in a salt it's usually smaller, and in an alloy it also counts how the atoms share the space.", "Our own script averages the atoms' charges, and gives any maximum of the density on a bond between two like atoms of a non-metal or metalloid to those atoms.", "The remaining notes are on the crystal's structure and ground state.", "r²SCAN binds monovalent Cu in oxides too weakly against divalent Cu and the metal, by about 0.1 eV for each Cu atom in our test against measurement. So it makes Cu₂O unstable against CuO and Cu, though the real one is stable.", "Without a U, the gap in r²SCAN+rVV10 of a compound with moments on an open d shell can be several times too narrow.", "r²SCAN+rVV10 can choose the wrong magnetic order, or give one to a crystal that really has none."], "caution": "The crystal's structure or ground state is in some doubt; see the notes after the results.", "structure": {"cell": {"a": 7.568, "b": 5.28, "c": 16.891, "beta": 101.69}, "sites": [["Cu", "2a", 0, 0, 0], ["V", "4e", 0.0605, 0.0145, 0.8076], ["C", "4e", 0.2104, 0.5386, 0.9705], ["C", "4e", 0.2675, 0.6588, 0.0959], ["C", "4e", 0.3217, 0.139, 0.5136], ["C", "4e", 0.4701, 0.1824, 0.6613], ["O", "4e", 0.0306, 0.0631, 0.1131], ["O", "4e", 0.0911, 0.7318, 0.7528], ["O", "4e", 0.2546, 0.1481, 0.8368], ["N", "4e", 0.177, 0.7237, 0.0228], ["N", "4e", 0.356, 0.0593, 0.5925], ["H", "4e", 0.1523, 0.543, 0.907], ["H", "4e", 0.2673, 0.76, 0.1512], ["H", "4e", 0.3803, 0.1916, 0.9944], ["H", "4e", 0.3989, 0.1906, 0.7114], ["H", "4e", 0.4042, 0.577, 0.8207], ["H", "4e", 0.4987, 0.6268, 0.3558]], "relaxed_in": "r²SCAN+rVV10", "starting_structure": "a measured one from the Crystallography Open Database"}, "values": {"mean_charges_e": {"Cu": 1.19, "V": 2.24, "C": 0.54, "O": -1.01, "N": -1.32, "H": 0.11}, "charges_of_unlike_sites_e": {"C1": 0.44, "C2": 1.07, "C3": 0.37, "C4": 0.3, "O1": -1.01, "O2": -1.11, "O3": -0.9, "H1": 0.12, "H2": 0.16, "H3": 0.12, "H4": 0.07, "H5": 0.09, "H6": 0.09}, "mean_basin_volumes_Å3": {"Cu": 11.1, "V": 7.8, "C": 9.6, "O": 17.4, "N": 12.1, "H": 6.2}}, "ground_state": {"method": "r²SCAN+rVV10", "program": "our DFT code", "energy_above_hull_meV_per_atom": 178, "magnetic_order": "ferromagnetic", "kind_of_order_is_decided_in_this_method": false}, "notes_on_the_results": {"notes": ["The remaining notes are on the crystal's structure and ground state.", "The magnetic order is undecided, since the lowest states are too close to rank with confidence."]}, "run_times": {"this_property": ["Our DFT code, r²SCAN+rVV10 single point with Bader charges (66 atoms, 70 k-points, spin-polarised): 2.4 min on 16 vCPUs (AMD EPYC)."]}}